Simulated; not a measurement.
{"formula": "Ni3P", "space_group": "I-4", "property": "the elastic constants, and the bulk, shear and Young's moduli", "method": {"name": "small strains, starting from the crystal as relaxed in r²SCAN", "program": "our DFT code", "run_in": "r²SCAN", "as_run": ["Our DFT code strained the relaxed crystal, in r²SCAN."], "in_general": "The cell is strained slightly along each independent direction, its atoms are relaxed, and the elastic constants are read from the stresses, in the ground state's own method and magnetic order. The moduli are Hill's means for a dense polycrystal at 0 K. They say how a perfect crystal gives at first, and nothing of when it yields or breaks. Our DFT code, VASP or ABINIT gives the forces and stresses, and our own scripts fit the constants to them. Outside our DFT code they also relax the atoms, and they correct VASP's stress for its cutoff."}, "notes": ["Our DFT code strained the relaxed crystal, in r²SCAN."], "structure": {"cell": {"a": 8.867, "c": 4.328}, "sites": [["Ni", "8g", 0.0328, 0.1344, 0.2264], ["Ni", "8g", 0.0767, 0.6118, 0.0083], ["Ni", "8g", 0.1674, 0.7204, 0.495], ["P", "8g", 0.0488, 0.215, 0.7308]], "relaxed_in": "r²SCAN", "starting_structure": "a measured one from the Crystallography Open Database"}, "values": {"bulk_modulus_in_GPa": 221, "shear_modulus_in_GPa": 63, "Young's_modulus_in_GPa": 173}, "notes_on_the_results": {"notes": ["Elastic constants in GPa (atoms relaxed under strains of about 2%, x along a and y in the plane of a and b): C₁₁ = 285, C₁₂ = 194, C₁₃ = 184, C₃₃ = 299, C₄₄ = 69.1, C₆₆ = 80.6, C₁₆ = −3.0.", "A polycrystal, by Hill's mean: bulk modulus 221 GPa, shear modulus 63.1 GPa, Young's modulus 173 GPa, Poisson's ratio 0.37."]}, "run_times": {"this_calculation": ["Our DFT code, r²SCAN relaxation in a fixed cell for the elastic constants, 4 runs (16 atoms, 14×14×14 k-mesh, 5 steps): 14 to 49 min each on 16 vCPUs, summing to 1.9 h."]}}